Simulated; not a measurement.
{"formula": "V2O5", "space_group": "Pmmn", "property": "dielectric response", "method": {"name": "r²SCAN perturbation theory for the field, and r²SCAN+rVV10 finite displacements for the vibrations, at 0 K", "program": "dft", "known_error": "In our tests against measurements, in r²SCAN, electronic permittivities over 5, in transition metals' compounds, were typically 16% too high (12 crystals), and static ones under 20 in those compounds were 13% off (10, mostly measured at room temperature)."}, "notes": ["The indices and the reflectance, at normal incidence, hold well below the gap and above the vibrations, and the polarisability is by Clausius and Mossotti's relation. A single permittivity is a mean over directions, and the single index and the reflectance follow from the mean electronic permittivity. The principal indices are listed lowest first, and the birefringence is their spread.", "Tensors have x along a and y in the plane of a and b, and a Born tensor is that of the atom at its site's listed position, with a row for each direction of the field. An element's sites are numbered in the structure's order.", "The listed frequencies are harmonic, at Γ and transverse, with each degenerate set given once. Stability away from Γ wasn't calculated.", "The remaining notes are on the crystal's structure and ground state.", "A real form can lie above another if it is made at high pressure or temperature. DFT can also misrank two forms, as r²SCAN puts rutile above anatase, and hcp Co above bcc.", "In our tests on thirteen oxides of pentavalent V, the gap in r²SCAN was from 13% narrower than the measured one to 30% wider, and more often wider."], "caution": "The crystal's structure or ground state is in some doubt; see the notes after the results.", "values": {"static_permittivity": 18.1, "electronic_permittivity": 5.27, "ionic_permittivity": 12.9, "refractive_index": 2.29, "principal_refractive_indices": [1.973, 2.396, 2.482], "birefringence": 0.508, "reflectance_below_the_gap": 0.154, "electronic_polarisability_Å3_per_formula_unit": 12.1, "static_permittivity_tensor": [[22.8, 0, 0], [0, 26.5, 0], [0, 0, 5.13]], "electronic_permittivity_tensor": [[5.74, 0, 0], [0, 6.16, 0], [0, 0, 3.89]], "born_charges_e": [{"site": "V", "mean": 5.59, "tensor": [[6.35, 0, 0], [0, 6.75, -0.55], [0, -0.12, 3.66]]}, {"site": "O1", "mean": -2.95, "tensor": [[-0.99, 0, 0], [0, -7.09, 0], [0, 0, -0.76]]}, {"site": "O2", "mean": -1.22, "tensor": [[-0.61, 0, 0], [0, -0.62, 0.24], [0, 0.09, -2.43]]}, {"site": "O3", "mean": -2.89, "tensor": [[-5.25, 0, 0], [0, -2.59, 0.66], [0, 0.28, -0.85]]}], "infrared_active_frequencies_cm-1": [84, 162, 214, 283, 295, 308, 337, 366, 432, 481, 500, 636, 796, 1016, 1019], "permittivity_that_each_adds": [0.61, 0.02, 1.04, 0.04, 1.41, 0.01, 4.28, 0.0, 1.22, 0.15, 3.23, 0.01, 0.63, 0.0, 0.22], "other_optical_frequencies_cm-1": [64, 115, 153, 153, 155, 206, 210, 227, 287, 298, 299, 320, 327, 364, 411, 479, 494, 503, 543, 703, 703, 976, 1035, 1036], "highest_polar_longitudinal_frequency_cm-1": 1104}, "measured": ["The measured highest Raman-active phonon that isn't an LO mode is 994 cm⁻¹, by Raman spectroscopy, on a powder (Ruan et al., Nature Communications, 2022).", "A measured frequency includes anharmonicity, which a harmonic one leaves out, and a mode that the measurement doesn't see can lie higher.", "Measured: electronic permittivity 4.", "Measured: highest zone-centre phonon 992 cm⁻¹ (Raman spectroscopy).", "Measured: refractive index 2.42.", "Measured: static permittivity 13.84.", "Measured: static permittivity 14."], "structure": {"origin_choice": 2, "cell": {"a": 3.535, "b": 11.564, "c": 4.222}, "sites": [["V", "4e", 0.25, 0.1018, 0.1119], ["O", "2a", 0.25, 0.25, 1.0065], ["O", "4e", 0.25, 0.1032, 0.4853], ["O", "4e", 0.25, 0.5687, 0.9962]], "relaxed_in": "r²SCAN+rVV10", "starting_structure": "a calculated one from the Materials Project"}, "ground_state": {"method": "r²SCAN+rVV10", "program": "dft", "energy_above_hull_meV_per_atom": 13, "magnetic_order": "none"}, "notes_on_the_results": {"notes": ["Of the 12.9 that the ions add to the mean permittivity, 4.28 comes from the vibration at 337 cm⁻¹ (kinetic energy 64% O and 36% V), 3.23 from that at 500 cm⁻¹ (86% O and 14% V) and 1.41 from that at 295 cm⁻¹ (72% O and 28% V). The lowest vibration that adds 0.1 or more is at 84 cm⁻¹ (55% V and 45% O), and adds 0.61. The polar vibrations' mean frequency, weighted by what each adds and taken over inverse squares, is 263 cm⁻¹.", "The lowest optical vibration's kinetic energy is 62% V and 38% O, and the highest one's 76% O and 24% V.", "The structure's symmetry forbids piezoelectricity.", "The remaining notes are on the crystal's structure and ground state.", "The crystal's relaxation moved far from the starting structure.", "The crystal lies 13 meV per atom above another structure of this formula, one from our own calculations in space group P4/n."]}, "run_times": {"this_property": ["r²SCAN+rVV10 finite-difference Γ-point phonons with their ground state (14 atoms, 100 k-points): 8.0 min on 16 vCPUs (AMD EPYC).", "r²SCAN DFPT permittivity and Born charges with their ground state (14 atoms, 100 k-points, 400-point k-mesh for the field's response in a reduced basis): 2.9 min on 16 vCPUs (AMD EPYC).", "Together these used 2.9 vCPU-hours."]}}